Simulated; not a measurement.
{"material": "amorphous In₄₂Zn₃₅Ga₂₃ oxide", "family": "amorphous oxide semiconductors", "design": {"base": "In", "second": "Zn", "second_percent": 35, "third": "Ga", "third_percent": 23, "fourth": null, "fourth_percent": 0}, "nominal_atomic_percent": {"Ga": 9.89, "In": 18.06, "O": 56.99, "Zn": 15.05}, "method": "One cell of this glass, which learned potentials quenched from the melt and DFT then relaxed. One cell's values scatter about the glass's. Springs kept the hot anions from pairing. So fast a quench leaves more disorder than a real glass has, and the composition may really crystallise or unmix. VASP then calculated the cells in r²SCAN+rVV10 at one k-point, without spin. A cell counts as relaxed if no force is over 0.15 eV/Å. A learned potential proposes how the ions follow a strain or a field, and directions in which it slides are pinned. That can leave one cell's modulus a fifth too high. The moduli are Voigt's averages, an upper bound. Neighbours are counted within 1.32 times the cation's usual distance to its three nearest anions, and their means are over the cations. The mean bond length averages each kind of bond's median. The formation energy is from the elements' crystals and molecules, whose runs had their own cutoff and k-meshes, with no correction. The electrons' responses are plain r²SCAN's. The spectrum is of independent electrons on a finer mesh, with the empty bands raised by HSE06's shift. Tauc's line is fitted where α is 30,000 to 200,000 per cm, and no gap is given where it ends well below the cells' lowest transitions. The index is at 633 nm, from ε∞ in a finite field, with that spectrum's dispersion.", "check_against_measurements": {"summary": "Against measurements on dense films and bulk glasses of oxides and oxynitrides, this method's mean error, and its root-mean-square error in a change, were: density 1% low and 5% (45 cases); Young's modulus 18% low and 21% (29 cases); index 1% high and 3% (34 cases); dielectric constant κ 3% low and 37% (76 cases); Tauc gap 13% low and 23% (31 cases, and 1 with no value). Over amorphous materials of all sorts, they were 1% high and 2% for 50 bond lengths, and 1% high and 13% for 53 coordination numbers. No formation energy or thermal conductivity was compared.", "properties": {"density": {"bar": "met", "least_change_taken_as_resolved": "12%"}, "Young's modulus": {"bar": "missed, with an error in a change of 21% (23% among films), against a bar of 11% and 64% for predicting no change", "least_change_taken_as_resolved": "26%"}, "refractive index": {"bar": "missed, with an error in a change of 4.1% among films, against a bar of 3.5% and 19% for predicting no change", "least_change_taken_as_resolved": "7%"}, "dielectric constant κ": {"bar": "missed, with an error in a change of 37% (45% among films), against a bar of 15% and 90% for predicting no change", "least_change_taken_as_resolved": "57%"}, "mean bond length": {"bar": "missed, with an error in a change of 2.7% among films, against a bar of 2% and 22% for predicting no change", "least_change_taken_as_resolved": "4%"}, "mean coordination number": {"bar": "missed, with an error in a change of 13% (15% among films), against a bar of 10% and 69% for predicting no change", "least_change_taken_as_resolved": "17%"}}}, "atoms_in_the_cell": {"Ga": 10, "In": 18, "O": 57, "Zn": 15}, "density_g_per_cm3": 6.108, "youngs_modulus_gpa": 94.857, "mean_coordination": 4.814, "mean_bond_length_angstrom": 2.042, "formation_energy_ev_per_atom": -1.736, "bulk_modulus_gpa": 111.143, "shear_modulus_gpa": 34.932, "failures": [], "structure_from_the_learned_potential": {"cubic_cell_side_angstrom": 10.911, "positions_angstrom": {"Ga": [[10.645, 2.075, 3.357], [4.933, 2.5, 3.768], [3.059, 10.444, 9.929], [1.481, 1.103, 7.791], [3.383, 6.069, 7.147], [8.352, 9.096, 9.283], [10.218, 3.608, 8.125], [0.532, 8.14, 3.594], [7.191, 9.072, 6.56], [7.717, 1.807, 8.981]], "In": [[0.862, 5.117, 2.467], [2.851, 5.632, 10.487], [6.156, 5.038, 5.543], [8.695, 6.833, 4.179], [6.107, 4.959, 8.823], [2.261, 3.006, 4.914], [0.772, 8.83, 7.856], [5.632, 10.56, 1.516], [5.709, 6.231, 1.734], [3.213, 8.404, 2.066], [5.471, 7.79, 9.766], [5.194, 8.31, 4.521], [9.376, 10.381, 4.046], [1.415, 0.16, 1.712], [5.503, 2.761, 0.473], [8.231, 8.616, 1.433], [2.223, 10.778, 4.972], [8.308, 4.585, 2.14]], "O": [[1.14, 8.938, 1.907], [2.075, 6.743, 3.067], [2.343, 10.109, 7.038], [2.449, 5.026, 5.779], [4.416, 9.484, 9.062], [7.341, 5.432, 7.231], [1.375, 1.562, 6.044], [5.852, 1.529, 7.89], [8.491, 10.16, 5.887], [9.54, 8.486, 3.082], [5.201, 6.171, 3.925], [6.805, 3.228, 9.759], [4.066, 6.318, 8.916], [7.175, 7.74, 5.24], [1.512, 4.306, 0.575], [7.652, 6.741, 2.263], [2.966, 1.169, 9.009], [9.664, 8.111, 8.202], [8.089, 4.785, 4.335], [10.017, 5.683, 1.556], [6.29, 2.854, 5.053], [5.569, 9.924, 6.087], [8.966, 1.357, 10.401], [9.617, 9.271, 10.765], [3.346, 10.341, 0.884], [1.395, 9.656, 9.805], [9.388, 2.797, 1.974], [5.748, 0.779, 10.693], [0.932, 2.808, 8.513], [10.834, 0.034, 8.027], [0.494, 3.704, 3.889], [6.935, 9.026, 10.745], [10.178, 5.081, 7.064], [4.424, 7.37, 6.319], [10.286, 0.411, 2.373], [1.094, 6.791, 10.286], [6.419, 6.12, 10.514], [5.264, 1.593, 2.251], [1.603, 1.317, 3.397], [3.323, 9.244, 4.015], [0.445, 9.601, 4.729], [1.723, 7.08, 7.273], [4.71, 4.415, 7.212], [7.843, 10.778, 8.52], [7.651, 10.505, 2.318], [8.833, 2.423, 7.528], [6.999, 8.239, 8.201], [3.992, 6.96, 0.743], [3.953, 1.408, 4.998], [5.394, 8.625, 2.365], [10.749, 6.622, 4.483], [0.811, 1.39, 0.134], [3.902, 3.587, 10.153], [9.476, 1.581, 4.746], [6.29, 4.194, 1.802], [3.643, 3.803, 3.541], [9.701, 4.162, 9.825]], "Zn": [[10.227, 2.778, 0.148], [8.642, 0.92, 1.35], [9.335, 0.602, 6.923], [10.516, 0.122, 9.977], [5.893, 10.792, 8.994], [4.396, 2.685, 8.402], [5.486, 1.024, 6.096], [3.96, 9.078, 7.101], [0.465, 8.396, 0.116], [8.287, 2.987, 5.232], [8.912, 6.448, 7.615], [0.684, 5.902, 6.086], [2.028, 2.727, 10.227], [3.349, 5.671, 4.135], [10.68, 5.53, 10.609]]}}, "structure_relaxed_by_dft": {"cubic_cell_side_angstrom": 10.818, "positions_angstrom": {"Ga": [[10.551, 2.055, 3.314], [4.897, 2.487, 3.708], [3.05, 10.37, 9.847], [1.485, 1.114, 7.72], [3.367, 6.0, 7.088], [8.271, 9.007, 9.233], [10.127, 3.625, 8.036], [0.545, 8.083, 3.578], [7.181, 9.054, 6.598], [7.631, 1.764, 8.819]], "In": [[0.805, 5.115, 2.486], [2.816, 5.579, 10.403], [6.086, 4.956, 5.504], [8.639, 6.753, 4.192], [6.03, 4.879, 8.794], [2.236, 2.984, 4.869], [0.75, 8.782, 7.752], [5.602, 10.421, 1.463], [5.631, 6.138, 1.745], [3.204, 8.346, 2.07], [5.411, 7.701, 9.73], [5.213, 8.242, 4.51], [9.234, 10.282, 3.971], [1.411, 0.163, 1.675], [5.448, 2.701, 0.467], [8.153, 8.478, 1.44], [2.212, 10.703, 4.93], [8.213, 4.534, 2.134]], "O": [[1.133, 8.866, 1.892], [2.091, 6.699, 3.02], [2.335, 10.067, 6.991], [2.422, 4.965, 5.734], [4.357, 9.363, 8.969], [7.254, 5.299, 7.189], [1.265, 1.567, 5.977], [5.836, 1.556, 7.803], [8.446, 10.114, 5.838], [9.467, 8.389, 3.066], [5.181, 6.105, 3.914], [6.786, 3.181, 9.715], [4.054, 6.243, 8.849], [7.172, 7.692, 5.269], [1.459, 4.289, 0.595], [7.56, 6.65, 2.3], [2.971, 1.195, 8.919], [9.584, 8.068, 8.098], [8.035, 4.723, 4.332], [9.895, 5.678, 1.528], [6.262, 2.784, 5.004], [5.544, 9.855, 6.06], [8.869, 1.316, 10.268], [9.519, 9.153, 10.697], [3.333, 10.242, 0.891], [1.367, 9.607, 9.726], [9.294, 2.769, 1.938], [5.59, 0.743, 10.558], [0.946, 2.842, 8.434], [10.738, 0.058, 7.949], [0.461, 3.682, 3.879], [6.826, 8.969, 10.71], [10.039, 5.08, 6.955], [4.432, 7.282, 6.268], [10.198, 0.393, 2.328], [1.093, 6.741, 10.107], [6.404, 6.047, 10.479], [5.203, 1.517, 2.227], [1.607, 1.32, 3.35], [3.322, 9.168, 4.016], [0.433, 9.522, 4.739], [1.738, 7.06, 7.181], [4.634, 4.334, 7.143], [7.711, 10.618, 8.404], [7.587, 10.401, 2.325], [8.761, 2.436, 7.386], [6.958, 8.057, 8.176], [3.959, 6.925, 0.713], [3.893, 1.424, 4.988], [5.381, 8.513, 2.372], [10.699, 6.511, 4.394], [0.806, 1.399, 0.116], [3.875, 3.592, 10.078], [9.395, 1.567, 4.716], [6.191, 4.1, 1.849], [3.596, 3.781, 3.462], [9.568, 4.151, 9.725]], "Zn": [[10.125, 2.764, 0.12], [8.554, 0.899, 1.309], [9.456, 0.7, 6.658], [10.428, 0.111, 9.884], [5.785, 10.695, 8.858], [4.313, 2.659, 8.278], [5.517, 1.041, 5.992], [3.913, 8.981, 7.025], [0.474, 8.304, 0.118], [8.278, 3.025, 5.338], [8.741, 6.433, 7.55], [0.681, 5.861, 6.042], [2.023, 2.734, 10.162], [3.323, 5.636, 4.103], [10.578, 5.499, 10.508]]}}, "run_times": ["melt and quench on the learned potential PET-MAD-S 1.6 (with VASP's single points, to correct its pressure), 6 runs (100 atoms): 2,581 to 5,296 s each on 16 vCPUs (AMD EPYC).", "r²SCAN+rVV10 relaxation in VASP, 6 runs (100 atoms): 1,031 to 6,927 s each on 16 vCPUs (AMD EPYC).", "r²SCAN response to a field in VASP, 4 runs (100 atoms): 1,995 to 4,057 s each on 16 vCPUs (AMD EPYC).", "r²SCAN+rVV10 force constants in VASP, 4 runs (100 atoms): 1,358 to 2,898 s each on 16 vCPUs (AMD EPYC).", "r²SCAN+rVV10 elastic constants in VASP, with no result: 3,016 s on 16 vCPUs (AMD EPYC).", "HSE06 levels in VASP, 4 runs (100 atoms): 222 to 283 s each on 16 vCPUs (AMD EPYC, Intel Xeon).", "r²SCAN optical spectrum in VASP, 4 runs (100 atoms): 1,193 to 3,000 s each on 16 vCPUs (AMD EPYC, Intel Xeon).", "r²SCAN+rVV10 elastic constants in VASP, 5 runs (100 atoms): 2,312 to 10,646 s each on 16 vCPUs (AMD EPYC, Intel Xeon)."]}